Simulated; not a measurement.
{"formula": "La3Co2Ga9", "space_group": "Immm", "property": "electric field gradients and quadrupole couplings", "method": {"name": "r²SCAN", "program": "dft", "known_error": "In our tests on 74 crystals, none a known magnet or with a U, 83 quadrupole couplings lay typically 10% from the measured ones, but small ones can be far off, and in four salts with nearly degenerate d orbitals Fe's Mössbauer splittings were mostly 1.6 to 3 times too large."}, "notes": ["The gradients are for atoms at rest. Vzz is the tensor's principal value of largest size. A coupling is the size of eQVzz/h, for the isotope's tabulated quadrupole moment Q (Stone, IAEA, INDC(NDS)-0833, 2021). A site's number counts its element's sites in the structure's order.", "The gradients are those of the magnetic state, whose order, uneven filling of the orbitals or slight distortion can give a site a gradient or an asymmetry that the structure's symmetry forbids. Where it makes a site's atoms differ, the largest is given. An NQR line leaves out the hyperfine field of that order, which would split it.", "The remaining notes are on the crystal's structure and ground state.", "r²SCAN puts the magnetic metals Cr, Fe and Co too low in energy beside many of their compounds, so one that has been made can seem unstable, most of all where that element is among its competing phases.", "A non-collinear magnetic order, of which none was calculated, may be lower.", "r²SCAN can give a metal moments that are too large, or that the real one lacks, and can choose the wrong order."], "caution": "Some of these results are doubtful; see the notes after them.", "values": {"sites": {"La1": {"Vzz_1e21_V_per_m2": -0.83, "asymmetry": 0.93, "isotope": "139La", "quadrupole_coupling_size_MHz": 4.11, "highest_NQR_line_MHz": 0.799}, "La2": {"Vzz_1e21_V_per_m2": 4.2, "asymmetry": 0.13, "isotope": "139La", "quadrupole_coupling_size_MHz": 20.9, "highest_NQR_line_MHz": 4.47}, "Co": {"Vzz_1e21_V_per_m2": 1.53, "asymmetry": 0.4, "isotope": "59Co", "quadrupole_coupling_size_MHz": 15.5, "highest_NQR_line_MHz": 3.27}, "Ga1": {"Vzz_1e21_V_per_m2": -3.29, "asymmetry": 0.84, "Vzz_axis": "along a", "isotope": "69Ga", "quadrupole_coupling_size_MHz": 13.6, "highest_NQR_line_MHz": 7.55}, "Ga2": {"Vzz_1e21_V_per_m2": 5.97, "asymmetry": 0.14, "isotope": "69Ga", "quadrupole_coupling_size_MHz": 24.7, "highest_NQR_line_MHz": 12.4}, "Ga3": {"Vzz_1e21_V_per_m2": 3.72, "asymmetry": 0.24, "isotope": "69Ga", "quadrupole_coupling_size_MHz": 15.4, "highest_NQR_line_MHz": 7.77}}}, "structure": {"cell": {"a": 4.333, "b": 9.634, "c": 12.769}, "sites": [["La", "2a", 0, 0, 0], ["La", "4i", 0, 0, 0.3056], ["Co", "4h", 0, 0.1914, 0.5], ["Ga", "2d", 0.5, 0, 0.5], ["Ga", "8l", 0, 0.2822, 0.1316], ["Ga", "8l", 0, 0.3582, 0.3472]], "relaxed_in": "r²SCAN", "starting_structure": "a calculated one from the Alexandria database"}, "ground_state": {"method": "r²SCAN", "program": "dft", "energy_above_hull_meV_per_atom": 90, "magnetic_order": "antiferromagnetic"}, "notes_on_the_results": {"notes": ["By Löwdin's projections, Ga1's p orbital along the axis of Vzz holds 0.88 electrons, and the two across it 0.70 each on average; Ga2's p orbital along the axis of Vzz holds 0.67 electrons, and the two across it 0.78 each on average; Ga3's p orbital along the axis of Vzz holds 0.70 electrons, and the two across it 0.76 each on average. These counts move charge from anions to cations, so they compare only between sites with like neighbours, and to about 0.03 electron. In our tests an imbalance of under 0.2 electron followed the gradient poorly.", "At La1, La2 and Co, a coarser mesh of k-points may change the gradient by up to a quarter, or by 0.04 × 10²¹ V/m² where it is small.", "Where the asymmetry is near 1, Vzz's sign and axis say little."]}, "run_times": {"this_property": ["r²SCAN single point with electric field gradients, 2 runs (28 atoms, spin-polarised): 78 s (120 k-points) and 4.5 min (216 k-points) on 16 vCPUs.", "r²SCAN single point (28 atoms, 225 k-points, spin-polarised): 2.0 min on 16 vCPUs (AMD EPYC).", "Together these used 2.1 vCPU-hours."]}}